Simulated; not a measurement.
{"material": "Co₂Si on N-terminated diamond(111)", "family": "contacts to diamond", "design": {"semiconductor": "diamond", "face": "(111)", "contact": "Co2Si", "termination": "N"}, "method": "Our DFT code. The contact is strained by up to 7% to fit the semiconductor's face, in up to eight orientations. For each, the learned potential PET-MAD searches where the two crystals end and how their outer atoms lie. Cells are ranked by its interface energy plus its energy for straining 1 nm of the contact. The lowest four, of those within 0.4 J/m² of the lowest, are relaxed in r²SCAN with PAW at 480 eV. Each alternates semiconductor and contact, with no vacuum and two interfaces, which are searched separately. Unless the face is polar, its barrier is the mean of the two. The electrostatic potential in the semiconductor's middle places the bulk's HSE06 band edges against r²SCAN's Fermi level, and the result is the mean over the cells. A cell's k-mesh is shifted to leave out the zone's centre and its other high-symmetry points, so that r²SCAN's narrow gap holds the Fermi level back less. VASP supplied the edges' small steps from the k-mesh to the true extrema, and the valence edge's rise by spin–orbit coupling.", "check_against_measurements": {"summary": "This method failed its comparison with measurements on such contacts. Against published hole barriers of 38 contacts on bare or terminated diamond, it was 0.62 eV off (root mean square), and 0.31 eV too high on average. The difference between two contacts or terminations was 0.66 eV off, which ties with the 0.67 eV of predicting none. Compounds and interface energies are unchecked. That comparison came before terminated faces were made to keep their order, and a rerun of most of those cases was no better. The calculated gap is 5.30 eV, against a measured 5.47 (as quoted by Baumann and Nemanich, Journal of Applied Physics 83, 2072, 1998). So these values are this method's, and aren't known to be a real contact's.", "properties": {}}, "no_result": "1 of its 1 cells gave no result, as their electrons didn't reach self-consistency, their distances or energies were impossible, or their runs were lost.", "run_times": ["structure search with the learned potential PET-MAD (248 atoms): 1,303 s on 16 vCPUs (Intel Xeon)."]}